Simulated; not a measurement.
{"formula": "Sc8C3O4N", "space_group": "R-3m", "property": "plasma frequency and Fermi velocity", "method": {"name": "r²SCAN", "program": "The DFT code and BoltzTraP2 26.3.1", "known_error": "In our tests on 28 metals, its plasma frequencies missed the measured ones by 13% in the median and were mostly too high, most of all in the magnets Fe and FeSn, at 1.7 and 2.6 times the measured."}, "notes": ["BoltzTraP2 interpolated the bands from 116 irreducible k-points. The sums over the Fermi surface are at 300 K, without spin–orbit coupling. The plasma frequency is Drude's, unscreened. All electrons are taken to have one mean free path λ, which isn't calculated. Correlations that make electrons heavier are left out."], "structure": {"cell": {"a": 6.427, "c": 15.742}, "sites": [["Sc", "6c", 0, 0, 0.2475], ["Sc", "18h", 0.166, 0.834, 0.0872], ["C", "9d", 0.5, 0, 0.5], ["O", "3a", 0, 0, 0], ["O", "9e", 0.5, 0, 0], ["N", "3b", 0, 0, 0.5]], "relaxed_in": "r²SCAN", "starting_structure": "a calculated one from the Alexandria database"}, "values": {"plasma_frequency_eV": 3.5, "rms_fermi_velocity_1e5_m_per_s": 6.53, "resistivity_times_mean_free_path_1e-16_ohm_m2": 26.4, "lowest_plasma_frequency_eV": 3.37, "highest_plasma_frequency_eV": 3.57, "resistivity_times_mean_free_path_along_best_axis_1e-16_ohm_m2": 25.5, "resistivity_times_mean_free_path_along_worst_axis_1e-16_ohm_m2": 28.3}, "ground_state": {"method": "r²SCAN", "program": "dft", "energy_above_hull_meV_per_atom": 2, "magnetic_order": "none"}, "notes_on_the_results": {"notes": ["The plasma frequency is 3.57 eV in the ab plane and 3.37 along c, with a root mean square of 3.50. On their own k-mesh, these sums have 0.13 states per eV and atom at the Fermi level.", "The resistivity times λ is 25.5 × 10⁻¹⁶ Ω m² in the ab plane and 28.3 along c, with a harmonic mean of 26.4."]}, "run_times": {"this_property": ["r²SCAN single point with band energies, 3 runs (16 atoms, 6×6×6 k-mesh): from 8 s (bands at 49 k-points) to 22 s (bands at 320 k-points) on 16 vCPUs (AMD EPYC), summing to 40 s.", "BoltzTraP2, band interpolation and Boltzmann transport, 2 runs (16 atoms, 3 bands): 4 s (49 irreducible k-points) and 6 s (116 irreducible k-points) on 4 vCPUs (AMD EPYC).", "Together these used 11 vCPU-minutes."]}}